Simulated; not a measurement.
{"formula": "RbC2N2I3", "space_group": "Pmmn", "property": "Bader charges", "method": {"name": "r²SCAN+rVV10, with Bader's analysis of the density", "program": "our DFT code", "known_error": "In our tests on over 100 crystals, our DFT code's and VASP's mean charges of an element differed by 0.01 e in the median, and by about 0.3 e at most, in perchlorates, where our DFT code's match a calculation with all the electrons."}, "notes": ["Sites are numbered by element in the order of the structure's list, and are given only where an element's atoms differ by 0.05 e or more.", "A Bader charge is not an oxidation state: in a salt it's usually smaller, and in an alloy it also counts how the atoms share the space.", "Our own script averages the atoms' charges, and gives any maximum of the density on a bond between two like atoms of a non-metal or metalloid to those atoms.", "The values leave out spin–orbit coupling.", "The remaining notes are on the crystal's structure and ground state.", "The gap in r²SCAN+rVV10 is typically 20 to 30% too narrow, by our tests.", "With spin–orbit coupling a gap in r²SCAN+rVV10 is usually too narrow, so it needn't be nearer the real one than the gap without."], "values": {"mean_charges_e": {"Rb": 0.88, "C": 0.77, "N": -1.34, "I": 0.09}, "charges_of_unlike_sites_e": {"I1": -0.55, "I2": 0.41}, "mean_basin_volumes_Å3": {"Rb": 29.0, "C": 12.4, "N": 22.9, "I": 43.9}}, "structure": {"origin_choice": 2, "cell": {"a": 6.667, "b": 16.043, "c": 4.323}, "sites": [["Rb", "2a", 0.25, 0.25, 0.1505], ["C", "4e", 0.25, 0.0483, 0.7152], ["N", "4e", 0.25, 0.1163, 0.6229], ["I", "2b", 0.25, 0.75, 0.2322], ["I", "4e", 0.25, 0.57, 0.8946]], "relaxed_in": "r²SCAN+rVV10", "starting_structure": "a calculated one from the Materials Project"}, "ground_state": {"method": "r²SCAN+rVV10", "program": "our DFT code", "energy_above_hull_meV_per_atom": 452, "magnetic_order": "none"}, "run_times": {"this_property": ["Our DFT code, r²SCAN+rVV10 single point with Bader charges (16 atoms, 84 k-points): 19 s on 16 vCPUs (AMD EPYC)."]}}